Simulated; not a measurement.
{"formula": "CsNa2CrH6", "space_group": "Pnnm", "property": "effective masses", "method": {"name": "r²SCAN without spin–orbit coupling or phonons, as the bare bands' conductivity masses, averaged over each edge's carriers at 300 K", "program": "The DFT code and BoltzTraP2 26.3.1", "known_error": "We have no test on magnets or on bands as narrow as its holes', whose masses depend strongly on the functional, and whose real carriers often hop as small polarons."}, "notes": ["A carrier's mass is the harmonic mean over directions.", "The distance to the next band is the least at one k-point, among the states within 0.1 eV of the edge.", "The masses are averaged over magnetic domains.", "Spin–orbit coupling splits a degenerate valence top, and can make the holes' density-of-states mass lighter.", "The moments are held in their order, which a real crystal may have lost at 300 K. Another order, even of nearly the same energy, can halve or double a heavy mass.", "Values are capped at 50 mₑ. A heavier mass is only rough, and the interpolation's noise can make it far too light.", "The remaining notes are on the crystal's structure and ground state.", "r²SCAN can choose the wrong magnetic order, or give one to a crystal that really has none."], "caution": "Some of these results are doubtful; see the notes after them.", "structure": {"cell": {"a": 5.773, "b": 8.35, "c": 5.886}, "sites": [["Cs", "2a", 0, 0, 0], ["Na", "4g", 0.4261, 0.2796, 0], ["Cr", "2c", 0, 0.5, 0], ["H", "4g", 0.287, 0.5535, 0], ["H", "8h", 0.0729, 0.357, 0.2044]], "relaxed_in": "r²SCAN", "starting_structure": "a calculated one from the Alexandria database"}, "values": {"electron_mass_mₑ": 0.77, "electron_masses_by_direction_mₑ": {"along a": 0.72, "along b": 0.79, "along c": 0.79}, "electron_density_of_states_mass_mₑ": 0.76, "effective_density_of_conduction_states_at_300_K_per_cm3": 1.7e+19, "distance_to_the_next_conduction_band_of_its_spin_eV": 0.13, "hole_mass_mₑ": "over 50", "hole_masses_by_direction_mₑ": {"along c": 49, "along a": "over 50", "along b": "over 50"}, "hole_density_of_states_mass_mₑ": 36, "effective_density_of_valence_states_at_300_K_per_cm3": 5.4e+21, "distance_to_the_next_valence_band_of_its_spin_eV": 0.0}, "ground_state": {"method": "r²SCAN", "program": "dft", "energy_above_hull_meV_per_atom": 35, "magnetic_order": "antiferromagnetic"}, "notes_on_the_results": {"notes": ["Holes: 48.8 mₑ along c, 52 along a and 58 along b, with a harmonic mean of 53. Their density-of-states mass, with all bands and valleys, is 36.0 mₑ. Two bands of one spin meet at the edge, to within 5 meV.", "HSE06 puts a band edge in another valley, so the masses may differ from these.", "The magnetic cell is twice as large as the crystal's primitive cell. That folds the bands, so the next band can be the same one, brought from another wavevector.", "The remaining notes are on the crystal's structure and ground state.", "Without a U, the gap in r²SCAN of a compound with moments on an open d shell can be several times too narrow."]}, "run_times": {"this_property": ["r²SCAN single point with band energies, 5 runs (40 atoms, 96 k-points, spin-polarised): from 60 s (bands at 33 k-points) to 3.3 min (bands at 320 k-points) on 16 vCPUs (Intel Xeon), summing to 9.8 min.", "BoltzTraP2, band interpolation and Boltzmann transport (40 atoms, 20 bands, 293 irreducible k-points): 5 s on 4 vCPUs (AMD EPYC).", "Together these used 2.6 vCPU-hours."]}}